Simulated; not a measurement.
{"formula": "SrEuH2Br2", "space_group": "P4mm", "property": "refractive index and optical absorption", "method": {"name": "r²SCAN by independent particles, moved to HSE06's gap, without excitons, local fields, phonons or spin–orbit coupling", "program": "dft", "known_error": "We have no test on magnets, and in our tests on 54 other crystals with direct gaps over 1.2 eV, it missed the refractive index measured below the gap by 3% on average."}, "notes": ["The onsets share the error of HSE06's gap. In our tests on three rock-salt chalcogenides of divalent europium, HSE06's gap was 1 to 1.5 eV narrower than the measured one, and we have no test on its other compounds.", "The remaining notes are on the crystal's structure and ground state.", "r²SCAN can make the volume of a compound of divalent Eu 5% too small.", "r²SCAN puts europium's filled 4f states too high, so the real gap may be much wider than r²SCAN's.", "r²SCAN can choose the wrong magnetic order, or give one to a crystal that really has none."], "caution": "Some of these results are doubtful; see the notes after them.", "values": {"refractive_index_at_long_wavelengths": 1.92, "electronic_permittivity": 3.67, "refractive_index_at_589_nm": 1.97, "refractive_index_at_589_nm_by_polarisation": {"across c": 1.98, "along c": 1.96}, "birefringence_at_long_wavelengths": 0.018, "birefringence_at_589_nm": 0.022, "abbe_number": 18, "onset_of_direct_absorption_at_1_per_μm_eV": 3.01, "onset_above_band_gap_eV": 0.22, "onset_of_direct_absorption_at_10_per_μm_eV": 3.47, "direct_absorption_at_589_nm_per_μm": 0, "efficiency_of_an_ideal_solar_cell_0.5_μm_thick_by_direct_absorption_percent": 4.4}, "structure": {"cell": {"a": 4.18, "c": 7.31}, "sites": [["Sr", "1a", 0, 0, 0], ["Eu", "1b", 0.5, 0.5, 0.3721], ["H", "2c", 0.5, 0, 0.1894], ["Br", "1a", 0, 0, 0.5305], ["Br", "1b", 0.5, 0.5, 0.8368]], "relaxed_in": "r²SCAN", "starting_structure": "a calculated one from the Open Quantum Materials Database"}, "ground_state": {"method": "r²SCAN", "program": "dft", "energy_above_hull_meV_per_atom": 2, "magnetic_order": "ferromagnetic", "kind_of_order_is_decided_in_this_method": false}, "notes_on_the_results": {"notes": ["Every transition is moved up by 1.86 eV, which makes the least direct gap 2.87 eV, as in HSE06. The band gap in HSE06 is 2.79 eV, and without phonons nothing is absorbed between the two.", "The transition across r²SCAN's least direct gap, at Z, is weak: its Kane energy 2|p|²/m is 0.11 eV, as a mean over polarisations (0.17 across c and 0.00 along c). That is summed over the 2 transitions within about 0.03 eV of the lowest. No transition at that point up to 3.0 eV higher has a mean Kane energy of 1 eV.", "Some polarisation reaches 1 per μm at 2.94 eV, and at 3.23 eV all of them do, a spread of 0.29 eV. By axis, it is first reached at 2.94 eV across c and 3.23 eV along c.", "Up to 10 eV, the mean ε₂, smoothed by 0.1 eV, has peaks of 1.2 at 3.6 eV, 1.2 at 4.1 eV and 6.4 at 7.8 eV.", "Sunlight (AM1.5G) offers 3.2 mA/cm² above the band gap of 2.79 eV, of which a film 500 nm thick on a mirror, with no reflection at its front, absorbs 1.9 by direct transitions. With only the radiative loss of a perfect absorber with that gap, a film's efficiency would be 4.4%. That is as uncertain as the absorption near the edge.", "The shift exceeds the gap that it corrects, so the strength of the absorption near the edge is uncertain. Where that absorption is strong, the index is uncertain too, even at long wavelengths. In a magnet one shift for all transitions is crude, and those within an ion's own shell, which colour many such crystals, are missing. r²SCAN misplaces the f levels of Eu, so the transitions from or to them are unreliable.", "The remaining notes are on the crystal's structure and ground state.", "The magnetic order is undecided, since the lowest states are too close to rank with confidence.", "The gap depends on the order: in r²SCAN and on the same k-points, another state, with opposed spins and no net moment, has a gap that is 0.08 eV wider."]}, "run_times": {"this_property": ["HSE06 single point with band energies (6 atoms, 75 k-points, bands at 7 k-points, spin-polarised): 26 s on 16 vCPUs (Intel Xeon).", "r²SCAN single point with independent-particle optics (6 atoms, 400 k-points, 100-point k-mesh for the optics, 67 bands, k·p interpolation between the k-points, spin-polarised): 2.1 min on 4 vCPUs (Intel Xeon).", "r²SCAN single point with independent-particle optics (6 atoms, 400 k-points, 1 k-point for the optics, 27 empty bands, spin-polarised): 2.1 min on 4 vCPUs (Intel Xeon).", "Together these used 24 vCPU-minutes."]}}